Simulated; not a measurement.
{"formula": "Tl2BiInBr6", "space_group": "R3", "property": "refractive index and optical absorption", "method": {"name": "r²SCAN+rVV10 by independent particles, moved to HSE06's gap, without excitons, local fields, phonons or spin–orbit coupling", "program": "dft", "known_error": "In our test on PbTe, whose gap spin–orbit coupling nearly closes, this method falsely made it a solar cell of 28% efficiency."}, "notes": ["The onsets share the error of HSE06's gap. In our tests on ten halides of Tl or Pb, HSE06 without spin–orbit coupling missed the measured gap by 0.3 eV on average, either way.", "In our tests on five halides of Tl or Pb, HSE06's gap with the coupling was 0.4 to 1.0 eV narrower than the measured one.", "Coordinates of k are in the reciprocal axes of the conventional cell.", "The remaining notes are on the crystal's structure and ground state.", "Without spin–orbit coupling, the gap in r²SCAN+rVV10 of a compound of Pb, Bi or Po can be far wider than the real one, as it is in PbTe and Bi₂Te₃.", "With spin–orbit coupling a gap in r²SCAN+rVV10 is usually too narrow, so it needn't be nearer the real one than the gap without."], "caution": "Some of these results are doubtful; see the notes after them.", "values": {"refractive_index_at_long_wavelengths": 2.31, "electronic_permittivity": 5.32, "refractive_index_at_589_nm": 2.53, "refractive_index_at_589_nm_by_polarisation": {"across c": 2.56, "along c": 2.48}, "birefringence_at_long_wavelengths": 0.07, "birefringence_at_589_nm": 0.076, "abbe_number": null, "onset_of_direct_absorption_at_1_per_μm_eV": 2.67, "onset_above_band_gap_eV": 0.14, "onset_of_direct_absorption_at_10_per_μm_eV": 2.89, "direct_absorption_at_589_nm_per_μm": 0, "efficiency_of_an_ideal_solar_cell_0.5_μm_thick_by_direct_absorption_percent": 8.7}, "structure": {"cell": {"a": 8.368, "c": 17.529}, "sites": [["Tl", "3a", 0, 0, 0], ["Tl", "3a", 0, 0, 0.4725], ["Bi", "3a", 0, 0, 0.7185], ["In", "3a", 0, 0, 0.2388], ["Br", "9b", 0, 0.399, 0.4653], ["Br", "9b", 0.0768, 0.6802, 0.2847]], "relaxed_in": "r²SCAN+rVV10", "starting_structure": "a calculated one from the Alexandria database"}, "ground_state": {"method": "r²SCAN+rVV10", "program": "dft", "energy_above_hull_meV_per_atom": 83, "magnetic_order": "none"}, "notes_on_the_results": {"notes": ["Spin–orbit coupling takes much of HSE06's least direct gap, so this spectrum, which lacks it, may be far from the real one.", "Every transition is moved up by 0.36 eV, which makes the least direct gap 2.67 eV, as in HSE06. The band gap in HSE06 is 2.53 eV, and without phonons nothing is absorbed between the two.", "The transition across r²SCAN+rVV10's least direct gap, at a point near k = (0.1, −0.05, 0.06), is allowed: its Kane energy 2|p|²/m is 1.52 eV, as a mean over polarisations (1.5 across c and 1.6 along c). Another strong transition lies only 0.10 eV higher, and isn't counted.", "Up to 10 eV, the mean ε₂, smoothed by 0.1 eV, has peaks of 5.7 at 3.1 eV, 7.6 at 5.0 eV and 7.6 at 5.8 eV.", "The mean index rises by 0.3092 from 656 to 486 nm, for an Abbe number of 5.0, which doesn't count, since the crystal absorbs at or near those wavelengths.", "Sunlight (AM1.5G) offers 5.8 mA/cm² above the band gap of 2.53 eV, of which a film 500 nm thick on a mirror, with no reflection at its front, absorbs 4.2 by direct transitions. With only the radiative loss of a perfect absorber with that gap, a film's efficiency would be 8.7%.", "Spin–orbit coupling, which is left out, narrows the least direct gap by 1.11 eV, and may move the onsets by as much. The absorption at 589 nm could then be much stronger. A solar cell's efficiency could be far from this one.", "The remaining notes are on the crystal's structure and ground state.", "The crystal's relaxation moved far from the starting structure."]}, "run_times": {"this_property": ["HSE06 single point with band energies (10 atoms, 3×3×3 k-mesh, bands at 7 k-points): 34 s on 16 vCPUs (Intel Xeon).", "r²SCAN+rVV10 single point with independent-particle optics (10 atoms, 4×4×4 k-mesh, 109 bands, k·p interpolation between the k-points): 76 s on 4 vCPUs (Intel Xeon).", "r²SCAN+rVV10 single point with independent-particle optics (10 atoms, 4×4×4 k-mesh, 1 k-point for the optics, 21 empty bands): 51 s on 4 vCPUs (Intel Xeon).", "Together these used 18 vCPU-minutes."]}}